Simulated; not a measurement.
{"formula": "Y3Pt4Ga7", "space_group": "C2/m", "property": "plasma frequency and Fermi velocity", "method": {"name": "r²SCAN", "program": "The DFT code and BoltzTraP2 26.3.1", "known_error": "In our tests on 28 metals, its plasma frequencies missed the measured ones by 13% in the median and were mostly too high, most of all in the magnets Fe and FeSn, at 1.7 and 2.6 times the measured."}, "notes": ["BoltzTraP2 interpolated the bands from 1661 irreducible k-points. The sums over the Fermi surface are at 300 K, without spin–orbit coupling. The plasma frequency is Drude's, unscreened. All electrons are taken to have one mean free path λ, which isn't calculated. Correlations that make electrons heavier are left out."], "values": {"plasma_frequency_eV": 3.69, "rms_fermi_velocity_1e5_m_per_s": 4.72, "resistivity_times_mean_free_path_1e-16_ohm_m2": 18.3, "lowest_plasma_frequency_eV": 2.61, "highest_plasma_frequency_eV": 4.92, "resistivity_times_mean_free_path_along_best_axis_1e-16_ohm_m2": 10.7, "resistivity_times_mean_free_path_along_worst_axis_1e-16_ohm_m2": 35.3}, "structure": {"cell": {"a": 15.791, "b": 4.242, "c": 9.361, "beta": 125.67}, "sites": [["Y", "2a", 0, 0, 0], ["Y", "4i", 0.3077, 0, 0.3032], ["Pt", "4i", 0.1231, 0, 0.8497], ["Pt", "4i", 0.3429, 0, 0.7172], ["Ga", "2c", 0, 0, 0.5], ["Ga", "4i", 0.154, 0, 0.427], ["Ga", "4i", 0.3208, 0, 0.9654], ["Ga", "4i", 0.4994, 0, 0.2874]], "relaxed_in": "r²SCAN", "starting_structure": "a calculated one from the Alexandria database"}, "ground_state": {"method": "r²SCAN", "program": "dft", "energy_above_hull_meV_per_atom": 22, "magnetic_order": "none"}, "notes_on_the_results": {"notes": ["The plasma frequency is 4.92 eV along b, 3.15 at 16° from the normal to the bc plane and 2.61 at 16° from c, with a root mean square of 3.69. On their own k-mesh, these sums have 0.43 states per eV and atom at the Fermi level.", "The resistivity times λ is 10.7 × 10⁻¹⁶ Ω m² along b, 23.8 at 11° from the normal to the bc plane and 35.3 at 11° from c, with a harmonic mean of 18.3."]}, "run_times": {"this_property": ["r²SCAN single point with band energies, 8 runs (14 atoms, 189 k-points): from 8 s (bands at 85 k-points) to 48 s (bands at 831 k-points) on 16 vCPUs (AMD EPYC), summing to 4.4 min.", "BoltzTraP2, band interpolation and Boltzmann transport, 4 runs (14 atoms): from 3 s (8 bands, 85 irreducible k-points) to 15 s (9 bands, 1,661 irreducible k-points) on 4 vCPUs (AMD EPYC), summing to 25 s.", "Together these used 72 vCPU-minutes."]}}